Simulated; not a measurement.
{"formula": "CaSb4O4(SO4)2(OH)2·2H2O", "space_group": "C2/c", "property": "electric field gradients and quadrupole couplings", "method": {"name": "r²SCAN+rVV10", "program": "dft", "known_error": "In our tests on 74 crystals, 83 quadrupole couplings of various elements lay typically 10% from the measured ones, and within 25% four times in five, though small ones can be far off."}, "notes": ["The gradients are for atoms at rest. Vzz is the tensor's principal value of largest size. A coupling is the size of eQVzz/h, for the isotope's tabulated quadrupole moment Q (Stone, IAEA, INDC(NDS)-0833, 2021). A site's number counts its element's sites in the structure's order.", "Spin–orbit coupling is left out, which can move the gradients at and beside Sb. In our tests it moved some heavy elements' by next to nothing, and Bi's in Bi₂Se₃ by over half.", "Our tests had no ²H. Where water or a CH₃, NH₃ or NH₄ group turns, a measured coupling is an average, and can be far smaller.", "The remaining notes are on the crystal's structure and ground state.", "The gap in r²SCAN+rVV10 is typically 20 to 30% too narrow, by our tests."], "caution": "Some of these results are doubtful; see the notes after them.", "values": {"sites": {"Ca": {"Vzz_1e21_V_per_m2": -0.79, "asymmetry": 0.68, "isotope": "43Ca", "quadrupole_coupling_size_MHz": 0.781, "highest_NQR_line_MHz": 0.159}, "Sb1": {"Vzz_1e21_V_per_m2": -41.6, "asymmetry": 0.13, "Vzz_axis": "at 33° to its shortest bond (to O)", "isotope": "121Sb", "quadrupole_coupling_size_MHz": 546, "highest_NQR_line_MHz": 163}, "Sb2": {"Vzz_1e21_V_per_m2": -35.0, "asymmetry": 0.36, "Vzz_axis": "along a", "isotope": "121Sb", "quadrupole_coupling_size_MHz": 459, "highest_NQR_line_MHz": 134}, "H1": {"Vzz_1e21_V_per_m2": 3.34, "asymmetry": 0.11, "isotope": "2H", "quadrupole_coupling_size_MHz": 0.231, "highest_NQR_line_MHz": 0.18}, "H2": {"Vzz_1e21_V_per_m2": 3.42, "asymmetry": 0.09, "isotope": "2H", "quadrupole_coupling_size_MHz": 0.236, "highest_NQR_line_MHz": 0.182}, "H3": {"Vzz_1e21_V_per_m2": 2.88, "asymmetry": 0.07, "isotope": "2H", "quadrupole_coupling_size_MHz": 0.199, "highest_NQR_line_MHz": 0.153}, "S": {"Vzz_1e21_V_per_m2": 0.65, "asymmetry": 0.32, "isotope": "33S", "quadrupole_coupling_size_MHz": 1.09, "highest_NQR_line_MHz": 0.553}, "O1": {"Vzz_1e21_V_per_m2": 13.3, "asymmetry": 0.01, "isotope": "17O", "quadrupole_coupling_size_MHz": 8.24, "highest_NQR_line_MHz": 2.47}, "O2": {"Vzz_1e21_V_per_m2": -11.7, "asymmetry": 0.95, "isotope": "17O", "quadrupole_coupling_size_MHz": 7.23, "highest_NQR_line_MHz": 1.93}, "O3": {"Vzz_1e21_V_per_m2": 12.9, "asymmetry": 0.14, "isotope": "17O", "quadrupole_coupling_size_MHz": 8.01, "highest_NQR_line_MHz": 2.4}, "O4": {"Vzz_1e21_V_per_m2": 13.3, "asymmetry": 0.13, "isotope": "17O", "quadrupole_coupling_size_MHz": 8.23, "highest_NQR_line_MHz": 2.46}, "O5": {"Vzz_1e21_V_per_m2": 12.9, "asymmetry": 0.17, "isotope": "17O", "quadrupole_coupling_size_MHz": 7.99, "highest_NQR_line_MHz": 2.38}, "O6": {"Vzz_1e21_V_per_m2": 8.88, "asymmetry": 0.94, "isotope": "17O", "quadrupole_coupling_size_MHz": 5.49, "highest_NQR_line_MHz": 1.47}, "O7": {"Vzz_1e21_V_per_m2": -8.28, "asymmetry": 0.55, "isotope": "17O", "quadrupole_coupling_size_MHz": 5.13, "highest_NQR_line_MHz": 1.46}, "O8": {"Vzz_1e21_V_per_m2": -7.71, "asymmetry": 0.6, "isotope": "17O", "quadrupole_coupling_size_MHz": 4.77, "highest_NQR_line_MHz": 1.35}}}, "structure": {"cell": {"a": 24.43, "b": 5.539, "c": 10.154, "beta": 95.03}, "sites": [["Ca", "4e", 0, 0.1894, 0.25], ["Sb", "8f", 0.1838, 0.05, 0.238], ["Sb", "8f", 0.2068, 0.5012, 0.4909], ["H", "8f", 0.0522, 0.4068, 0.6058], ["H", "8f", 0.0545, 0.3421, 0.7577], ["H", "8f", 0.1199, 0.422, 0.2188], ["S", "8f", 0.0788, 0.0194, 0.4779], ["O", "8f", 0.0468, 0.1364, 0.8813], ["O", "8f", 0.0557, 0.4764, 0.6951], ["O", "8f", 0.06, 0.2711, 0.4511], ["O", "8f", 0.0712, 0.0501, 0.1153], ["O", "8f", 0.1389, -0.0013, 0.9609], ["O", "8f", 0.1601, 0.3901, 0.2332], ["O", "8f", 0.2379, 0.1797, 0.3848], ["O", "8f", 0.2385, 0.1818, 0.1113]], "relaxed_in": "r²SCAN+rVV10", "starting_structure": "a measured one from the Crystallography Open Database"}, "ground_state": {"method": "r²SCAN+rVV10", "program": "dft", "energy_above_hull_meV_per_atom": 0, "magnetic_order": "none"}, "notes_on_the_results": {"notes": ["By Löwdin's projections, Sb1's p orbital along the axis of Vzz holds 0.80 electrons, and the two across it 0.50 each on average; Sb2's p orbital along the axis of Vzz holds 0.79 electrons, and the two across it 0.50 each on average. These counts move charge from anions to cations, so they compare only between sites with like neighbours, and to about 0.03 electron. In our tests such counts followed large changes of a gradient, but not always those of about 10%.", "Where the asymmetry is near 1, Vzz's sign and axis say little."]}, "run_times": {"this_property": ["r²SCAN+rVV10 single point with electric field gradients (58 atoms, 60 k-points): 34 s on 16 vCPUs (AMD EPYC).", "r²SCAN+rVV10 single point (58 atoms, 60 k-points): 47 s on 16 vCPUs (AMD EPYC).", "Together these used 22 vCPU-minutes."]}}